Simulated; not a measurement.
{"formula": "Zr3NiIr2InGa2", "space_group": "Amm2", "property": "Bader charges", "method": {"name": "r²SCAN, with Bader's analysis of the density", "program": "our DFT code", "known_error": "In our tests on over 100 crystals, our DFT code's and VASP's mean charges of an element differed by 0.01 e in the median, and by about 0.3 e at most, in perchlorates, where our DFT code's match a calculation with all the electrons."}, "notes": ["A Bader charge is not an oxidation state: in a salt it's usually smaller, and in an alloy it also counts how the atoms share the space.", "Our own script averages the atoms' charges, and gives any maximum of the density on a bond between two like atoms of a non-metal or metalloid to those atoms.", "Electrons between the atoms, as in an electride, count as an atom's unless the density has a maximum there.", "The values leave out spin–orbit coupling."], "structure": {"cell": {"a": 3.327, "b": 12.707, "c": 7.344}, "sites": [["Zr", "2a", 0, 0, 0], ["Zr", "4d", 0, 0.2034, 0.415], ["Ni", "2a", 0, 0, 0.634], ["Ir", "4e", 0.5, 0.1684, 0.1069], ["In", "2b", 0.5, 0, 0.3583], ["Ga", "4e", 0.5, 0.1306, 0.7398]], "relaxed_in": "r²SCAN", "starting_structure": "a calculated one from the Open Quantum Materials Database"}, "values": {"mean_charges_e": {"Zr": 1.67, "Ni": -0.87, "Ir": -1.93, "In": -0.07, "Ga": -0.1}, "mean_basin_volumes_Å3": {"Zr": 13.5, "Ni": 15.4, "Ir": 24.0, "In": 19.3, "Ga": 16.0}}, "ground_state": {"method": "r²SCAN", "program": "our DFT code", "energy_above_hull_meV_per_atom": 0, "magnetic_order": "none"}, "run_times": {"this_property": ["Our DFT code, r²SCAN single point with Bader charges (9 atoms, 576 k-points): 47 s on 4 vCPUs (AMD EPYC)."]}}